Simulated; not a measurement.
{"formula": "Rb3AmP2S8", "space_group": "P2_1", "property": "magnetic ground state among collinear orders", "method": {"name": "r²SCAN+rVV10", "program": "dft", "known_error": "On compounds of Ce, Yb and the actinides in our tests, it told rightly whether a magnet has a net moment or is an antiferromagnet in 29 of 41, and gave moments to 30 of 43 that have no magnetic order."}, "notes": ["The moments are spins alone, and a site's is that within a sphere whose radius is about 0.4 of its atom's shortest bond.", "The values with spin–orbit coupling rest on a further run, with no atom moved and the spins started along c. All the others leave it out.", "Nearly all the compounds of Am from which the hull is built are copies of like elements' compounds, so a missing competing phase is likelier than usual.", "A partly filled 5f shell has several states in r²SCAN, and a calculation can end in one that is up to 0.1 eV per atom above the lowest, with another gap and another ranking of the magnetic orders. In our tests against measurement, r²SCAN bound trivalent americium too weakly, by about 0.8 eV for each Am atom, and tetravalent by 0.4. So it can make americium divalent where it really isn't.", "The moments on americium are the spins alone, without the orbital moment. In trivalent americium, the usual kind, the orbital moment cancels the spin, so americium may really have no moment.", "r²SCAN puts the filled 5f levels of americium too high and the empty ones too low, so the real gap may be much wider than r²SCAN's."], "caution": "Some of these results are doubtful; see the notes after them.", "structure": {"cell": {"a": 9.702, "b": 6.729, "c": 11.322, "beta": 89.63}, "sites": [["Rb", "2a", 0.0986, 0, 0.3464], ["Rb", "2a", 0.138, 0.5056, 0.0872], ["Rb", "2a", 0.341, 0.4934, 0.5686], ["Am", "2a", 0.3915, 0.9835, 0.8453], ["P", "2a", 0.1277, 0.0014, 0.6876], ["P", "2a", 0.404, 0.0222, 0.1624], ["S", "2a", 0.0571, 0.5055, 0.3914], ["S", "2a", 0.1462, 0.7564, 0.7957], ["S", "2a", 0.1578, 0.2468, 0.7921], ["S", "2a", 0.2302, 1.0089, 0.0631], ["S", "2a", 0.2997, 0.9898, 0.5819], ["S", "2a", 0.4, 0.2578, 0.2761], ["S", "2a", 0.4344, 0.575, 0.9509], ["S", "2a", 0.4214, 0.7654, 0.2577]], "relaxed_in": "r²SCAN+rVV10", "starting_structure": "a guess, made by putting other elements into another crystal's structure, with its cell estimated from like compounds, by learned potentials and a fit to DFT's volumes"}, "values": {"magnetic_order": "ferromagnetic", "kind_of_order_is_decided_in_this_method": false, "net_moment_μB_per_formula_unit": 6.0, "magnetisation_T": 0.19, "site_moments_μB": {"Am": 5.9}, "with_spin_orbit": {"sizes_of_spin_moments_μB": {"Am": 5.68}, "net_spin_moment_μB_per_formula_unit": 5.83}, "without_it_on_the_same_k_points": {"sizes_of_spin_moments_μB": {"Am": 5.9}, "net_spin_moment_μB_per_formula_unit": 6.0}, "list_of_orders": [{"order": "spins opposed in none of the Am–Am pairs at 5.30 Å, none at 8.76 Å and all at 9.00 Å", "energy_meV_per_magnetic_atom": 0.0}, {"order": "parallel spins", "energy_meV_per_magnetic_atom": 0}, {"order": "spins opposed in none of the Am–Am pairs at 5.30 Å, all at 8.76 Å and all at 9.00 Å", "energy_meV_per_magnetic_atom": 0.1}, {"order": "spins opposed in none of the Am–Am pairs at 5.30 Å, all at 8.76 Å and none at 9.00 Å", "energy_meV_per_magnetic_atom": 0.2}, {"order": "spins opposed in all of the Am–Am pairs at 5.30 Å, none at 8.76 Å and all at 9.00 Å", "energy_meV_per_magnetic_atom": 4.6}]}, "ground_state": {"method": "r²SCAN+rVV10", "program": "dft", "energy_above_hull_meV_per_atom": 0}, "notes_on_the_results": {"notes": ["By their coarse meshes of k-points, the list's energies can be several meV off.", "The magnetic order is undecided, since the lowest states are too close to rank with confidence. One of them has opposed spins and no net moment, and the values are for another.", "This is the lowest state found from nine collinear starts. The list's distances and energies, per Am, are from rougher runs with fewer k-points, on the structure relaxed from parallel spins. With the full k-points, and relaxed only where that promised a gain, the best other state lies within 0.1 meV per Am of it. The list leaves out further states, from +4.7 up."]}}